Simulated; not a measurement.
{"formula": "BaCu2SnS4", "space_group": "P3_121", "property": "Seebeck coefficient against doping and temperature", "of": {"carriers": "electrons"}, "method": {"name": "Boltzmann equation at a constant relaxation time, on r²SCAN's bands with spin–orbit coupling", "program": "The DFT code and BoltzTraP2 26.3.1", "known_error": "In our tests on 18 doped crystals with gaps under 1 eV in r²SCAN, it missed 76 measured coefficients by 24 μV/K in the median, and nine in ten by under 100. Our checks add no k-points between the lines that a note describes, so a value can occasionally be off by several times what they show, above all where many bands cross near an edge, as in a supercell."}, "notes": ["Each mass is that of one parabolic band with as many electrons and the same conductivity or Seebeck coefficient. Those are of the electrons alone, and count the undoped crystal's own among them.", "The values without an axis are for grains of all orientations side by side.", "While one sign of carrier conducts, the coefficient depends on how the relaxation time changes with energy, and not on its length. The second set of values has scattering in proportion to the density of states, which in doped crystals missed measurements by more, nearly always falling short, and sometimes had the wrong sign.", "The highest power factor is sought among the dopings of 10¹⁷ to 10²¹ per cm³ that give the coefficient the carriers' own sign, and leave the Fermi level within 0.5 eV of the gap.", "Doping only moves the Fermi level in the static crystal's bands, which is crude at 10²¹ per cm³. Phonon drag and polarons are left out, and whether the crystal can be so doped or so heated isn't calculated.", "The remaining notes are on the crystal's structure and ground state.", "r²SCAN puts Cu's and Ag's filled d levels too high, so such a compound's gap is typically 0.6 to 1.1 eV too narrow, and can close."], "caution": "Some of these results are doubtful; see the notes after them.", "structure": {"cell": {"a": 6.389, "c": 15.718}, "sites": [["Ba", "3a", 0.4261, 0, "1/3"], ["Cu", "6c", 0.0635, 0.4321, 0.4214], ["Sn", "3b", 0.2945, 0, "5/6"], ["S", "6c", 0.0601, 0.5582, 0.0469], ["S", "6c", 0.1124, 0.7653, 0.502]], "relaxed_in": "r²SCAN", "starting_structure": "a calculated one from the Materials Project"}, "values": {"net_doping_per_cm3": [1e+18, 1e+19, 1e+20, 1e+21], "seebeck_coefficient_microvolt_per_K": {"300 K": [-268, -106, -31, null], "600 K": [-364, -181, -62, null], "900 K": [-386, -239, -98, null]}, "seebeck_coefficient_with_scattering_by_density_of_states_microvolt_per_K": {"300 K": [-215, -61, 0, null], "600 K": [-300, -119, -4, null], "900 K": [-338, -167, -21, null]}, "seebeck_coefficient_by_axis_microvolt_per_K": {"a": {"300 K": [-267, -105, -30, null], "600 K": [-363, -180, -61, null], "900 K": [-380, -237, -97, null]}, "c": {"300 K": [-270, -107, -32, null], "600 K": [-367, -184, -64, null], "900 K": [-400, -242, -102, null]}}, "conductivity_over_relaxation_time_1e18_per_ohm_m_s": {"300 K": [0.15, 1.3, 8.3, null], "600 K": [0.13, 1.2, 7.8, null], "900 K": [0.13, 1.0, 6.6, null]}, "conductivity_over_relaxation_time_by_axis_1e18_per_ohm_m_s": {"a": {"300 K": [0.16, 1.4, 8.5, null], "600 K": [0.13, 1.2, 7.9, null], "900 K": [0.14, 1.0, 6.7, null]}, "c": {"300 K": [0.14, 1.2, 8.1, null], "600 K": [0.12, 1.1, 7.5, null], "900 K": [0.12, 0.94, 6.4, null]}}, "undoped_seebeck_coefficient_microvolt_per_K": {"600 K": -502, "900 K": -355}, "undoped_seebeck_coefficient_with_scattering_by_density_of_states_microvolt_per_K": {"600 K": -624, "900 K": -406}, "undoped_seebeck_coefficient_by_axis_microvolt_per_K": {"a": {"600 K": -463, "900 K": -332}, "c": {"600 K": -599, "900 K": -409}}, "undoped_conductivity_over_relaxation_time_1e18_per_ohm_m_s": {"600 K": 0.003, "900 K": 0.062}, "undoped_conductivity_over_relaxation_time_by_axis_1e18_per_ohm_m_s": {"a": {"600 K": 0.0032, "900 K": 0.065}, "c": {"600 K": 0.0026, "900 K": 0.055}}, "undoped_carriers_of_each_sign_per_cm3": {"600 K": 2e+16, "900 K": 5.2e+17}, "fermi_level_above_the_conduction_band_bottom_eV": {"300 K": [-0.01, 0.09, 0.33, null], "600 K": [-0.09, 0.05, 0.31, null], "900 K": [-0.18, 0.0, 0.26, null]}, "conductivity_mass_in_electron_masses": {"300 K": [0.19, 0.21, 0.34, null], "600 K": [0.22, 0.24, 0.36, null], "900 K": [0.27, 0.28, 0.43, null]}, "seebeck_mass_in_electron_masses": {"300 K": [0.17, 0.18, 0.22, null], "600 K": [0.18, 0.19, 0.23, null], "900 K": [0.2, 0.21, 0.25, null]}, "highest_power_factor_over_relaxation_time_1e10_W_per_m_K2_s": {"300 K": 1.5, "600 K": 4.1, "900 K": 7.0}, "doping_at_that_power_factor_per_cm3": {"300 K": 6e+18, "600 K": 2e+19, "900 K": 4e+19}, "seebeck_coefficient_at_that_power_factor_microvolt_per_K": {"300 K": -137, "600 K": -140, "900 K": -146}, "gap_of_these_bands_eV": 0.74}, "ground_state": {"method": "r²SCAN", "program": "dft", "energy_above_hull_meV_per_atom": 0, "magnetic_order": "none"}, "notes_on_the_results": {"notes": ["The undoped crystal's own electrons and holes change the coefficient by 10 μV/K or more up to 10¹⁸ per cm³ at 900 K, and the second set's often at heavier doping and lower temperature too. Those values hang on the gap, and on giving electrons and holes the same relaxation time. r²SCAN usually makes a gap too narrow. HSE06 gives these bands a gap of 1.60 eV.", "The bands have a gap of 0.74 eV, against a gap of 0.76 eV without spin–orbit coupling.", "The sums count the calculated bands' states within 1.2 eV of the band edges, with BoltzTraP2's limit on the Fermi function's argument (fd._FD_XMAX) set to 60. For the second set, our script finds the mean squared velocity at each energy in bins of 0.005 meV, on up to eight randomly shifted k-meshes.", "BoltzTraP2 interpolated the bands from 214 k-points that symmetry leaves distinct, and misses further points near the edges by about 1 meV. The crystal's lattice planes lie up to 15.7 Å apart, so each k-point near a band edge was put on a line of 16 across the zone, at right angles to those planes. As a check, the sums were repeated with lines of half as many, and with a Fourier series that is smoother from one line to the next, each time with other random shifts. That changes the given tables of Seebeck coefficients and conductivities by 2% or less, with a coefficient's size taken as at least 86 μV/K and at most 500.", "The undoped values hang on the gap, and the coefficient above all on the assumption that electrons and holes have the same relaxation time. At 600 K they hold only for a perfect crystal, since a real one's defects can outnumber so few carriers. At 300 K so few carriers cross the gap that they aren't given.", "A null Seebeck coefficient at one doping is where the Fermi level would lie over 0.5 eV beyond the gap, which wasn't calculated."]}, "run_times": {"this_property": ["r²SCAN+SOC single point with band energies, 4 runs (24 atoms, 50 k-points): from 31 s (bands at 3 k-points) to 84 s (bands at 37 k-points) on 16 vCPUs (AMD EPYC), summing to 3.7 min.", "r²SCAN+SOC single point with band energies, 2 runs (24 atoms, 50 k-points, bands at 86 k-points): 3.8 to 7.9 min each on 16 vCPUs (Intel Xeon).", "BoltzTraP2, band interpolation and Boltzmann transport, 3 runs (24 atoms, 30 bands): from 20 s to 27 s (both of those: 214 irreducible k-points) on 4 vCPUs (AMD EPYC), summing to 72 s.", "Together these used 4.2 vCPU-hours."]}}